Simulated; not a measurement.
{"title": "A matched pair for the selective deposition of HfO₂: HfI₄, with AcOH as the inhibitor, on W(110) and on Si₃N₄", "precursor": "HfI₄ [hafnium tetraiodide]", "inhibitor": "AcOH [acetic acid]", "co-reactant": "H₂O [water]", "series": ["Selective deposition: each precursor, after AcOH [acetic acid], on two surfaces. The first is bare W(110), and the second is amorphous Si₃N₄ with 4.3 NH₂ and 4.3 NH per nm²", "Selective deposition: HfI₄ [hafnium tetraiodide], after each inhibitor, on two surfaces. The first is bare W(110), and the second is amorphous Si₃N₄ with 4.3 NH₂ and 4.3 NH per nm²"], "method": "Plane-wave PAW DFT, on periodic slabs. Learned potentials quenched any glass and proposed the poses and paths, and r²SCAN+rVV10 refined the lowest, so it gives the structures, bond lengths and charges. The other functionals' energies are single points on those structures, with hybrids only where the slab has a gap. A lower pose or path may exist, and only a few sorts of first reaction were searched. On a layer those were up to three sorts at what is left of the surface, and one attack on the inhibitor.", "known_errors": "Such calculations failed our test of whether they predict a measured selectivity. A kinetic rule, which we fixed beforehand, turned their energies into a call of growth on one surface, on the other, or with no selectivity. It was right for 22 of 50 published cases (44%), where always saying “no selectivity” is right for 25. Of the 25 selective cases it got 6 and had 3 backwards, and it called 9 of the other 25 selective. Where all the functionals agreed it was right for 19 of 38. On 24 further cases it got 11, as does that same guess. This tests the slabs, the energies and that rule together, and says nothing of any one energy's accuracy. The simpler comparisons of rates that are given here weren't tested themselves, and neither they nor the methods' agreement should be read as a forecast of whether or where a film grows. Each surface is one small, ideal patch, which is taken to stay as it is. A rate is that of the most reactive site that was found, however scarce, so a face with few such sites can seem as reactive as one with many. Steps, grain boundaries, dirt, later reactions, the precursor's decomposition in the gas and the growth of nuclei are left out, so a ratio of first steps' rates isn't a film's selectivity. This method's transition states missed our check against measurements: r²SCAN+rVV10 put 18 of 19, mostly of small molecules on silicon and metals, lower against the gas than experiments do, and was off by 0.38 eV on average (76% of their mean size, or 3.7 decades in a rate at 250 °C), and rev-vdW-DF2 by 0.30 eV (59%). A second check judged r²SCAN+rVV10's mean errors by pass marks that we fixed beforehand. Its measurements are mostly of small molecules, and its desorptions mostly of weakly bound ones, near 200 K. The 55 free-energy barriers to desorption from metals were 22% off, mostly too high, which passes, but is no better than guessing one value for all (rev-vdW-DF2 was 30% off, mostly too low, and misses). Without Au and Ag r²SCAN+rVV10's error is 32%, which would miss. The 31 on bare oxides and graphite were 18% off, which passes (rev-vdW-DF2 was 29% off, and misses). The 20 prefactors of desorption were 1.5 decades off, mostly too high, which only just passes, but is no better than guessing one value for all. The 16 free-energy barriers to a first reaction on metals were 26% off, mostly too low, which misses (rev-vdW-DF2 was 26% off, mostly too low, and misses). The 14 free-energy barriers to a layer's decomposition on metals were 51% off, mostly too high, which misses, and is no better than guessing one value for all (rev-vdW-DF2 was 50% off, and misses). The worst was four times too high, in a perfect layer that left its fragments no free site, and 3 more layers gave no value. The 10 chances that a precursor reacts at a collision were 4.2 decades off, too high in 8, which misses, and is no better than guessing one value for all (rev-vdW-DF2 was 4.0 decades off, too high in 8, and misses). About half of those references are our estimates from the dose that saturates a face, whereas the calculation is for its best site. The 12 chances that H₂ or CH₄ reacts at a collision with a metal were 1.6 decades off, too high in 12, which passes (rev-vdW-DF2 was 1.0 decades off, too high in 10, and passes). The 43 full layers' densities were 27% off, which misses. On metals the outcome was right for 42 of 43 molecules that react on heating, and 18 of 27 that leave whole, which misses. Another 5 of its slowest cases hadn't ended. No rate was checked for a precursor of Mo, Ru or Hf, on a native oxide, or for any precursor on a layer. The Si₃N₄ slab isn't in its lowest form. The values here count from the slab as it was prepared, unless they say otherwise.", "definitions": "Energies are electronic ones, in eV, with no zero-point term. A binding energy, a top and a reaction energy count from the surface and the molecule apart, and are negative where they lie lower. A reaction's top is its highest saddle, or what stands in for one, and its products may lie higher still. Its barrier is that top above the whole molecule's bound state, as it's given. No barrier was searched between that state and the gas or a path's start, so the desorption barrier is taken as the binding's size. A reaction's values are those of the site where its path was followed, and its product may lie lower at another. A table of the fastest reaction's rates takes each method's own fastest at each temperature. But on a layer each reaction's way in from the gas was followed too, and gives the top where it's the harder step. A layer's loss counts from the intact layer, with any co-reactant apart. It's that of one of the better-held molecules, so a weaker one may go sooner, and the last ones later. A method that has no value for it is given r²SCAN+rVV10's in the fates. Those and the uptakes are a freshly dosed layer's, before any co-reactant. A star marks what is bound to the surface, and ·H a molecule or ligand that has taken up a hydrogen.", "rates": {"about": "Rates are by transition-state theory, from each named method's energies on r²SCAN+rVV10's structures, with a value for each temperature. The spread is the range of the methods' logarithms. rev-vdW-DF2 and optB88-vdW are close kin, so their agreement shows little. Gases are ideal, with their translation, rigid rotation, symmetry number and spin. Calculated vibrations are r²SCAN+rVV10's harmonic ones, of the whole molecule and of the surface's light atoms that it engages. A small imaginary one counts as real, and any under 50 cm⁻¹ is raised to that. Vibrations from the clean face are r²SCAN+rVV10's harmonic ones for the same sort of state without the inhibitor, so they leave out any entropy that crowding takes. Estimated vibrations come from a rule of ours, which turns a gas's rigid motions into soft vibrations and is fitted to calculated ones, so their prefactors are only typical ones. On 919 calculated states, most of them outside that fit, it misses the free energy's thermal part by 12% on average (about 13-fold in a rate at 280 °C), and by far more with bulky ligands, so it's shifted to match a like calculated state where there is one. Every site is taken to cover 0.2 nm², to match the calculated one, to ignore its neighbours and to trap each molecule that strikes it while it's empty. Desorption follows from that by detailed balance. “At once” marks a constant over kT/h, about 10¹³ s⁻¹, where this theory fails and no spread is given. A reaction's rate is how fast an unreacted site is converted for good, if that were its only reaction. A product can fall back until its by-product leaves, or until a further step uses it up, which is assumed to take a second. Only the time that a site spends unreacted is counted, so a rate can exceed that step's. A layer's group that leaves as a molecule counts as lost only once it's in the gas. An H atom that splits off an arriving molecule on a metal is assumed not to return. The rate includes the wait for a molecule, so it can't exceed the collisions, and methods that all reach that limit may still differ on the barrier. Tunnelling, other conformers and a weakly bound molecule's free gliding are left out, so the spread isn't the whole error. These are single steps on an ideal face, and not rates of growth.", "celsius": [150, 250, 350], "pressures_Pa": {"precursor": 10, "inhibitor": 100, "co-reactant": 100}}, "surfaces": {"W(110)": {"is": "bare W(110)", "work_function_eV": {"r²SCAN+rVV10": 4.99}}, "Si₃N₄": {"is": "amorphous Si₃N₄ with 4.3 NH₂ and 4.3 NH per nm²", "note": "This is one patch of 1.2 nm² of one glass, whose sites differ from each other and from other patches'. Its top has tetrahedra that share an edge, which may be unusually reactive.", "slab's_band_edges_from_the_vacuum_eV": {"r²SCAN+rVV10": {"highest_filled": -4.53, "lowest_empty": -0.76}, "HSE06-D3(BJ)": {"highest_filled": -5.15, "lowest_empty": -0.75}}}}, "precursor_on_the_clean_surfaces": {"W(110)": {"whole_molecule": {"held_by": "4 bonds between its Hf and the face's W and 8 bonds between its I and the face's W", "shortest_distances_Å": {"its Hf to the face's W": 2.75, "its I to the face's W": 2.88}, "its_most_stretched_bond": "Hf–I, by 20%", "bader_charge_of_the_bound_molecule_e": -0.61, "binding_energy_eV": {"r²SCAN+rVV10": -5.53, "rev-vdW-DF2": -4.93, "optB88-vdW": -4.64, "spread": "0.89 eV (16%)"}, "vibrations": "calculated", "desorption": {"log10_prefactor_per_second_at_250_C": 18.0, "log10_rate_constant_per_second": {"r²SCAN+rVV10": [-46.6, -34.3, -25.9], "rev-vdW-DF2": [-39.4, -28.4, -21.0], "optB88-vdW": [-36.0, -25.7, -18.7], "spread": [10.6, 8.6, 7.2]}}}, "fastest_reaction_by_r²SCAN+rVV10_at_250_C": {"equation": "HfI₄ → HfI₃* + I*", "doubts": ["Some of these results are doubtful; see the notes after them."], "sort": "scission of its Hf–I bond", "lengths_at_its_top_Å": {"Hf–I, parting": 4.06}, "bader_charge_of_the_gas's_atoms_at_its_end_e": -0.66, "reaction_energy_eV": {"r²SCAN+rVV10": -5.5, "rev-vdW-DF2": -4.94, "optB88-vdW": -4.68, "spread": "0.82 eV (15%)"}, "vibrations": "calculated", "log10_prefactor_per_second_at_250_C": 12.3, "notes_on_the_results": {"doubts": ["By r²SCAN+rVV10 at 250 °C its product mostly falls back, so its rate rests on the assumed further step, and would be higher if that is quicker, as when its parts move apart on the metal or one of them desorbs."]}}}, "Si₃N₄": {"cell": "1.16 nm², 105 atoms before the gas, 1×1 k-points and 510 eV", "doubts": ["Some of these results are doubtful; see the notes after them."], "whole_molecule": {"held_by": "1 bond between its Hf and the face's N and 3 hydrogen bonds between its I and the face's H", "shortest_distances_Å": {"its Hf to the face's N": 1.97, "its I to the face's H": 2.56}, "its_most_stretched_bond": "Hf–I, by 9%", "bader_charge_of_the_bound_molecule_e": -0.25, "binding_energy_eV": {"r²SCAN+rVV10": -2.29, "rev-vdW-DF2": -2.05, "optB88-vdW": -2.28, "HSE06-D3(BJ)": -2.91, "ωB97M-V": -2.55, "spread": "0.86 eV (38%)"}, "vibrations": "calculated", "desorption": {"log10_prefactor_per_second_at_250_C": 18.4, "log10_rate_constant_per_second": {"rev-vdW-DF2": [-4.4, 0.0, 2.9], "optB88-vdW": [-7.1, -2.2, 1.1], "HSE06-D3(BJ)": [-14.6, -8.3, -4.0], "ωB97M-V": [-10.3, -4.8, -1.1]}}}, "fastest_reaction_by_r²SCAN+rVV10_at_250_C": {"equation": "N–H* + HfI₄ → N–HfI₃* + HI", "sort": "exchange of its I with the face's N–H", "lengths_at_its_top_Å": {"N–H, parting": 1.02, "Hf–I, parting": 3.71, "Hf–N, forming": 2.33}, "reaction_energy_with_the_by_product_in_the_gas_eV": {"r²SCAN+rVV10": -1.03, "rev-vdW-DF2": -0.84, "optB88-vdW": -0.98, "HSE06-D3(BJ)": -1.37, "ωB97M-V": -1.33, "spread": "0.53 eV (51%)"}, "desorption_barrier_of_the_by_product_eV": {"r²SCAN+rVV10": 1.01, "rev-vdW-DF2": 0.91, "optB88-vdW": 0.98, "HSE06-D3(BJ)": 1.17, "ωB97M-V": 0.97, "spread": "0.26 eV (26%)"}, "vibrations": "calculated", "log10_prefactor_per_second_at_250_C": 11.8, "notes_on_the_results": {"doubts": ["Bonds other than its own changed too, and the energies include that.", "At its path's end the HI has given its proton to another atom, so its desorption energy includes its forming again."]}}, "other_reactions": [{"equation": "HfI₄ → HfI₃* + I*", "doubts": ["Some of these results are doubtful; see the notes after them."], "r²SCAN+rVV10": {"reaction_energy_eV": -2.17}, "notes_on_the_results": {"doubts": ["Its saddle is very loose, or another motion's."]}}], "notes_on_the_results": {"doubts": ["One of the face's protons moved to, or well towards, another atom under the bound molecule. The binding includes that, and no barrier to it was searched for."]}}}, "inhibitor_on_the_clean_surfaces": {"W(110)": {"doubts": ["Some of these results are doubtful; see the notes after them."], "whole_molecule": {"held_by": "1 bond between its C and the face's W and 3 bonds between its O and the face's W", "shortest_distances_Å": {"its C to the face's W": 2.2, "its O to the face's W": 2.11}, "its_most_stretched_bond": "C–O, by 21%", "bader_charge_of_the_bound_molecule_e": -1.06, "binding_energy_eV": {"r²SCAN+rVV10": -2.12, "rev-vdW-DF2": -1.82, "optB88-vdW": -1.83, "spread": "0.30 eV (14%)"}, "vibrations": "calculated", "desorption": {"log10_prefactor_per_second_at_250_C": 18.9, "log10_rate_constant_per_second": {"r²SCAN+rVV10": [-5.9, -1.2, 2.0], "rev-vdW-DF2": [-2.4, 1.7, 4.5], "optB88-vdW": [-2.5, 1.6, 4.4], "spread": [3.5, 2.9, 2.5]}}}, "fastest_reaction_by_r²SCAN+rVV10_at_250_C": {"equation": "AcOH → OAc* + H*, by O–H scission", "sort": "scission of its O–H bond", "lengths_at_its_top_Å": {"O–H, parting": 1.28}, "bader_charge_of_the_gas's_atoms_at_its_end_e": -1.18, "vibrations": "calculated and estimated", "log10_prefactor_per_second_at_250_C": 15.1}, "other_reactions": [{"equation": "AcOH → C₂H₃O₂* + H*, by C–H scission", "doubts": ["Some of these results are doubtful; see the notes after them."], "notes_on_the_results": {"doubts": ["Its reaction energy is that of a lower form of the product, to which no way was calculated."]}}], "notes_on_the_results": {"doubts": ["The bound molecule has a bond far longer than in the gas (C–O, by 21%), so it's only loosely called whole."]}}, "Si₃N₄": {"cell": "1.16 nm², 105 atoms before the gas, 1×1 k-points and 540 eV", "whole_molecule": {"held_by": "1 hydrogen bond between its H and the face's N and 2 hydrogen bonds between its O and the face's H", "shortest_distances_Å": {"its H to the face's N": 1.56, "its O to the face's H": 1.89}, "its_most_stretched_bond": "O–H, by 8%", "bader_charge_of_the_bound_molecule_e": -0.1, "binding_energy_eV": {"r²SCAN+rVV10": -1.02, "rev-vdW-DF2": -0.93, "optB88-vdW": -1.04, "HSE06-D3(BJ)": -1.05, "ωB97M-V": -0.95, "spread": "0.12 eV (12%)"}, "vibrations": "calculated", "desorption": {"log10_prefactor_per_second_at_250_C": 18.2, "log10_rate_constant_per_second": {"r²SCAN+rVV10": [6.9, 9.0, 10.5], "rev-vdW-DF2": [7.9, 9.9, 11.2], "optB88-vdW": [6.6, 8.9, 10.3], "HSE06-D3(BJ)": [6.5, 8.8, 10.3], "ωB97M-V": [7.8, 9.8, 11.1], "spread": [1.4, 1.1, 0.9]}}}, "fastest_reaction_by_r²SCAN+rVV10_at_250_C": {"equation": "NH₂* + AcOH → OAc* + NH₃", "doubts": ["Some of these results are doubtful; see the notes after them."], "sort": "condensation of its O–H with the face's N–H group", "lengths_at_its_top_Å": {"O–H, parting": 1.55, "H–N, forming": 1.07, "Si–O, forming": 2.17}, "reaction_energy_with_the_by_product_in_the_gas_eV": {"r²SCAN+rVV10": -0.68, "rev-vdW-DF2": -0.58, "optB88-vdW": -0.68, "HSE06-D3(BJ)": -0.63, "ωB97M-V": -0.69, "spread": "0.11 eV (16%)"}, "desorption_barrier_of_the_by_product_eV": {"r²SCAN+rVV10": 0.33, "rev-vdW-DF2": 0.28, "optB88-vdW": 0.34, "HSE06-D3(BJ)": 0.29, "ωB97M-V": 0.34, "spread": "0.06 eV (18%)"}, "vibrations": "calculated and estimated", "log10_prefactor_per_second_at_250_C": 13.3, "notes_on_the_results": {"doubts": ["Its top has no imaginary vibration among the atoms that were moved, so it's very flat, or needs more of the face to move."]}}, "other_reactions": [{"equation": "AcOH → OAc* + H*, by O–H scission, opening one of the face's Si–N bonds", "notes_on_the_results": {"doubts": ["At 250 °C its product mostly falls back."]}}]}}, "inhibitor_layers": {"W(110)": {"molecules_in_the_cell": 11, "molecules_per_nm2": 7.4, "height_Å": 4.7, "bonds_to_the_face": {"O–W": {"for_each_molecule": 1.9, "mean_Å": 2.08}}, "share_of_the_face_hidden_from_above": 0.98, "widest_opening_from_above_Å": 0.5, "widest_opening_with_one_missing_Å": 0.9, "energy_of_adding_the_first_eV": {"r²SCAN+rVV10": -2.27, "rev-vdW-DF2": -2.1, "optB88-vdW": -2.2, "spread": "0.17 eV (7%)"}, "loss_by_heat": {"equation": "C₂H₃O₂* → C₂H₃O* + O*", "doubts": ["An acid's layer on a metal may also decompose by C–H scission, which wasn't searched, and so may go far sooner than this.", "Some of these results are doubtful; see the notes after them."], "reaction_energy_eV": {"r²SCAN+rVV10": 2.0, "rev-vdW-DF2": 1.94, "optB88-vdW": 1.96, "spread": "0.06 eV (3%)"}, "vibrations": "calculated and estimated", "log10_rate_of_crossing_its_top_per_molecule_per_second": {"r²SCAN+rVV10": [-12.4, -7.5, -4.1], "rev-vdW-DF2": [-11.5, -6.8, -3.5], "optB88-vdW": [-12.0, -7.2, -3.9], "spread": [0.9, 0.7, 0.6]}, "notes_on_the_results": {"doubts": ["By r²SCAN+rVV10 at 250 °C its product mostly falls back, so its rate of crossing is an upper limit on its decomposing by this path.", "In C₂H₃O₂* → C₂H₃O* + O* nothing was followed to the gas. Its products lie where the path ended, which may be far above their lowest places. So the molecule may decompose nearly as fast as it crosses that top.", "The layer is crowded, in that its weakest molecule gains 1.5 eV less than a lone one in r²SCAN+rVV10. Any one molecule's loss can relieve that, so a fast loss may only thin the layer."]}}, "loss_by_H₂O": {"equation": "C₂H₃O₂* + H₂O → AcOH + OH*", "doubts": ["Some of these results are doubtful; see the notes after them."], "reaction_energy_with_the_by_product_in_the_gas_eV": {"r²SCAN+rVV10": 1.15, "optB88-vdW": 1.14}, "the_same_with_the_product_settled_to_a_lower_form_which_the_rates_do_not_use_eV": {"r²SCAN+rVV10": 0.74, "rev-vdW-DF2": 0.55, "optB88-vdW": 0.64, "spread": "0.19 eV (26%)"}, "vibrations": "calculated", "log10_rate_per_molecule_per_second": {"r²SCAN+rVV10": [-23.5, -18.8, -15.6], "rev-vdW-DF2": [-25.2, -20.2, -16.8], "optB88-vdW": [-25.2, -20.1, -16.7], "spread": [1.7, 1.4, 1.2]}, "notes_on_the_results": {"doubts": ["Its saddle is DFT's version of a proposed path's top, and wasn't joined to the reactants and the product, so a higher one may lie on the way.", "The layer is crowded, in that its weakest molecule gains 1.5 eV less than a lone one in r²SCAN+rVV10. Any one molecule's loss can relieve that, so a fast loss may only thin the layer."]}}}, "Si₃N₄": {"form": "a layer of C₂H₃O₂ from AcOH, held by O–Si bonds, in place of some of the face's NH₂ (AcOH + NH₂* → C₂H₃O₂* + NH₃)", "molecules_in_the_cell": 5, "molecules_per_nm2": 4.3, "height_Å": 2.9, "bonds_to_the_face": {"O–Si": {"for_each_molecule": 1.0, "mean_Å": 1.67}}, "hydrogen_bonds": {"the face's N–H to its O": {"for_each_molecule": 0.6, "mean_Å": 2.16}}, "share_of_the_face_hidden_from_above": 0.73, "widest_opening_from_above_Å": 3.4, "widest_opening_with_one_missing_Å": 3.4, "face's_protons_left_in_the_cell": {"N–H": 5}, "energy_of_adding_the_first_eV": {"r²SCAN+rVV10": -0.74, "rev-vdW-DF2": -0.68, "optB88-vdW": -0.79, "HSE06-D3(BJ)": -0.7, "ωB97M-V": -0.77, "spread": "0.11 eV (15%)"}, "loss_by_heat": {"equation": "C₂H₃O₂* + H* → AcOH", "doubts": ["Some of these results are doubtful; see the notes after them."], "note": "In r²SCAN+rVV10 its top is crossed far faster than this, and the rate is set by the escape of what leaves.", "reaction_energy_with_the_by_product_adsorbed_eV": {"r²SCAN+rVV10": 1.95, "rev-vdW-DF2": 1.85, "optB88-vdW": 1.94, "HSE06-D3(BJ)": 1.97, "ωB97M-V": 2.05, "spread": "0.20 eV (10%)"}, "reaction_energy_with_the_by_product_in_the_gas_eV": {"r²SCAN+rVV10": 4.13, "rev-vdW-DF2": 3.84, "optB88-vdW": 4.05, "HSE06-D3(BJ)": 4.16, "ωB97M-V": 4.24, "spread": "0.40 eV (10%)"}, "vibrations": "calculated", "log10_rate_per_molecule_per_second": {"r²SCAN+rVV10": [-30.1, -20.9, -14.6], "rev-vdW-DF2": [-26.7, -18.1, -12.3], "optB88-vdW": [-29.2, -20.1, -14.0], "HSE06-D3(BJ)": [-30.4, -21.1, -14.9], "ωB97M-V": [-31.4, -21.9, -15.5], "spread": [4.7, 3.8, 3.2]}, "notes_on_the_results": {"doubts": ["One of its bonds parts where no saddle was located, so its saddle is that of another stage.", "Its saddle is very loose, or another motion's.", "The layer is crowded, in that its weakest molecule gains 0.3 eV less than a lone one in r²SCAN+rVV10. Any one molecule's loss can relieve that, so a fast loss may only thin the layer."]}}, "loss_by_H₂O": {"equation": "C₂H₃O₂* + H₂O → AcOH + OH*", "doubts": ["Some of these results are doubtful; see the notes after them."], "reaction_energy_with_the_by_product_in_the_gas_eV": {"r²SCAN+rVV10": -0.06, "rev-vdW-DF2": -0.08, "optB88-vdW": 0.02, "HSE06-D3(BJ)": -0.05, "ωB97M-V": 0.03, "spread": "0.11 eV"}, "vibrations": "calculated", "log10_rate_per_molecule_per_second": {"r²SCAN+rVV10": [-3.3, -2.5, -2.0], "rev-vdW-DF2": [-3.9, -3.0, -2.4], "optB88-vdW": [-3.5, -2.7, -2.1], "HSE06-D3(BJ)": [-5.0, -3.9, -3.1], "ωB97M-V": [-4.0, -3.1, -2.5], "spread": [1.7, 1.4, 1.1]}, "notes_on_the_results": {"doubts": ["One of its bonds parts where no saddle was located, so its saddle is that of another stage.", "The layer is crowded, in that its weakest molecule gains 0.3 eV less than a lone one in r²SCAN+rVV10. Any one molecule's loss can relieve that, so a fast loss may only thin the layer."]}}}}, "precursor_on_a_full_layer": {"W(110)": {"cell": "1.48 nm², with 161 atoms in the slab and its layer, 2×2 k-points and a cutoff of 540 eV", "not_searched": ["The products of an attack at the O that anchors the inhibitor, with a ligand going to the face's W didn't keep their bonds as DFT relaxed them."], "whole_molecule": {"held_by": "no bond or hydrogen bond, going by distances", "shortest_distances_Å": {"its I to an inhibitor's H": 3.29}, "height_of_its_Hf_above_the_undisturbed_layer's_highest_heavy_atom_Å": 4.2, "bader_charge_of_the_bound_molecule_e": -0.11, "binding_energy_eV": {"r²SCAN+rVV10": -0.51, "rev-vdW-DF2": -0.44, "optB88-vdW": -0.64, "spread": "0.20 eV (39%)"}, "vibrations": "estimated", "desorption": {"log10_rate_constant_per_second": {"r²SCAN+rVV10": ["at once", "at once", "at once"], "rev-vdW-DF2": ["at once", "at once", "at once"], "optB88-vdW": [11.5, 12.8, "at once"]}}}}, "Si₃N₄": {"cell": "1.16 nm², with 125 atoms in the slab and its layer, 1×1 k-points and a cutoff of 540 eV", "not_searched": ["The clean face's reaction HfI₄ → HfI₃* + I* wasn't searched here."], "whole_molecule": {"held_by": "bonding of its Hf to an inhibitor's O and hydrogen bonding of its I to the face's H", "shortest_distances_Å": {"its I to the face's H": 2.78, "its Hf to an inhibitor's O": 2.14}, "height_of_its_Hf_above_the_undisturbed_layer's_highest_heavy_atom_Å": 0.9, "bader_charge_of_the_bound_molecule_e": 0.0, "binding_energy_eV": {"r²SCAN+rVV10": -1.4, "rev-vdW-DF2": -1.05, "optB88-vdW": -1.33, "HSE06-D3(BJ)": -1.61, "ωB97M-V": -1.7, "spread": "0.65 eV (46%)"}, "vibrations": "estimated", "desorption": {"log10_prefactor_per_second_at_250_C": 19.2, "log10_rate_constant_per_second": {"r²SCAN+rVV10": [2.1, 5.4, 7.6], "rev-vdW-DF2": [6.3, 8.8, 10.5], "optB88-vdW": [3.0, 6.1, 8.2], "HSE06-D3(BJ)": [-0.3, 3.4, 5.9], "ωB97M-V": [-1.4, 2.6, 5.2], "spread": [7.7, 6.2, 5.3]}}}, "fastest_reaction_by_r²SCAN+rVV10_at_250_C": {"equation": "N–H* + HfI₄ → N–HfI₃* + HI", "sort": "exchange of its I with the face's N–H", "lengths_at_its_top_Å": {"N–H, parting": 1.68, "Hf–I, parting": 3.99, "Hf–N, forming": 2.16}, "reaction_energy_with_the_by_product_in_the_gas_eV": {"r²SCAN+rVV10": -0.13, "rev-vdW-DF2": 0.11, "optB88-vdW": -0.13, "HSE06-D3(BJ)": -0.35, "ωB97M-V": -0.46, "spread": "0.57 eV (438%)"}, "desorption_barrier_of_the_by_product_eV": "The products lie under 0.1 eV higher apart than where the path ended, which may be a strained state.", "vibrations": "calculated and from the clean face and estimated", "log10_prefactor_per_second_at_250_C": 13.1}, "other_reactions": [{"equation": "[C₂H₃O₂]* + HfI₄ → I* + [C₂H₃O₂]HfI₃, where the inhibitor's group is in square brackets", "r²SCAN+rVV10": {"reaction_energy_with_the_by_product_in_the_gas_eV": 0.31}}]}}, "precursor_on_a_layer_with_one_molecule_missing": {"W(110)": {"cell": "1.48 nm², with 154 atoms in the slab and its layer, 2×2 k-points and a cutoff of 540 eV", "not_searched": ["The products of an attack at the O that anchors the inhibitor, with a ligand going to the face's W didn't keep their bonds as DFT relaxed them."], "whole_molecule": {"held_by": "no bond or hydrogen bond, going by distances", "shortest_distances_Å": {"its I to an inhibitor's H": 3.29}, "height_of_its_Hf_above_the_undisturbed_layer's_highest_heavy_atom_Å": 4.2, "bader_charge_of_the_bound_molecule_e": -0.19, "binding_energy_eV": {"r²SCAN+rVV10": -0.55, "rev-vdW-DF2": -0.47, "optB88-vdW": -0.66, "spread": "0.19 eV (35%)"}, "vibrations": "estimated", "desorption": {"log10_rate_constant_per_second": {"r²SCAN+rVV10": [12.6, "at once", "at once"], "rev-vdW-DF2": ["at once", "at once", "at once"], "optB88-vdW": [11.3, 12.5, "at once"]}}}, "fastest_reaction_by_r²SCAN+rVV10_at_250_C": {"equation": "HfI₄ → HfI₃* + I*", "doubts": ["Some of these results are doubtful; see the notes after them."], "sort": "scission of its Hf–I bond", "lengths_at_its_top_Å": {"Hf–I, parting": 4.11}, "reaction_energy_eV": {"r²SCAN+rVV10": 0.88, "rev-vdW-DF2": 1.14, "optB88-vdW": 0.92, "spread": "0.26 eV (30%)"}, "vibrations": "from the clean face and estimated", "log10_prefactor_per_second_at_250_C": 12.1, "notes_on_the_results": {"doubts": ["By r²SCAN+rVV10 at 250 °C its product mostly falls back, so its rate rests on the assumed further step, and would be higher if that is quicker, as when its parts move apart on the metal or one of them desorbs.", "The search moved inhibitors by up to 2.7 Å across the face, and the energies include that. No barrier to those moves was calculated, so the layer may block more than this shows."]}}}, "Si₃N₄": {"cell": "1.16 nm², with 121 atoms in the slab and its layer, 1×1 k-points and a cutoff of 540 eV", "not_searched": ["The clean face's reaction HfI₄ → HfI₃* + I* wasn't searched here."], "whole_molecule": {"held_by": "bonding of its Hf to an inhibitor's O, bonding of its Hf to the face's N and hydrogen bonding of its I to the face's H", "shortest_distances_Å": {"its I to the face's H": 2.5, "its Hf to the face's N": 2.35, "its Hf to an inhibitor's O": 2.1}, "height_of_its_Hf_above_the_undisturbed_layer's_highest_heavy_atom_Å": -0.5, "bader_charge_of_the_bound_molecule_e": 0.01, "binding_energy_eV": {"r²SCAN+rVV10": -1.84, "rev-vdW-DF2": -1.44, "optB88-vdW": -1.77, "HSE06-D3(BJ)": -2.25, "ωB97M-V": -2.25, "spread": "0.81 eV (44%)"}, "vibrations": "estimated", "desorption": {"log10_prefactor_per_second_at_250_C": 18.7, "log10_rate_constant_per_second": {"r²SCAN+rVV10": [-3.6, 0.6, 3.5], "rev-vdW-DF2": [1.1, 4.5, 6.7], "optB88-vdW": [-2.8, 1.3, 4.1], "HSE06-D3(BJ)": [-8.5, -3.3, 0.2], "ωB97M-V": [-8.5, -3.3, 0.2], "spread": [9.6, 7.8, 6.5]}}}, "fastest_reaction_by_r²SCAN+rVV10_at_250_C": {"equation": "N–H* + HfI₄ → N–HfI₃* + HI", "sort": "exchange of its I with the face's N–H", "lengths_at_its_top_Å": {"N–H, parting": 1.7, "Hf–I, parting": 3.77, "Hf–N, forming": 2.08}, "reaction_energy_with_the_by_product_in_the_gas_eV": {"r²SCAN+rVV10": -0.59, "rev-vdW-DF2": -0.37, "optB88-vdW": -0.62, "HSE06-D3(BJ)": -0.89, "ωB97M-V": -0.91, "spread": "0.54 eV (92%)"}, "vibrations": "calculated and from the clean face and estimated", "log10_prefactor_per_second_at_250_C": 13.1, "notes_on_the_results": {"doubts": ["In DFT its products didn't keep the equation's bonds while they lay together on the surface, so only their energy apart is given."]}}, "other_reactions": [{"equation": "[C₂H₃O₂]* + HfI₄ → I* + [C₂H₃O₂]HfI₃, where the inhibitor's group is in square brackets", "r²SCAN+rVV10": {"reaction_energy_with_the_by_product_in_the_gas_eV": 0.12}}]}}, "comparison": {"about": "These are calculated steps on ideal slabs, and no forecast of whether or where a film grows, even where the methods agree. A rule that we built on such steps called 22 of 50 published cases of selective deposition rightly (44%), where always saying “no selectivity” gets 25. What follows comes from the same states as the rates above. The precursor's uptake is how often an empty site gains it for at least a second. Where the bound molecule stays that long, every collision is assumed to count, less any that a calculated saddle before that state turns back. Otherwise it's the collisions times the chance of its likeliest reaction that leaves its central atom there. It has a range where a product can fall back or carry that atom off, or where the whole molecule, if it ignored its neighbours, would fill most sites but leaves within a second, as the further step that uses that state up takes a second or no time. Where r²SCAN+rVV10 has a by-product leave within that second, its calculated exit is the further step, and gives no range. By our own criterion the inhibitor stays where a lone molecule takes the layer's form within 100 s at 100 Pa, and then can't return to the gas within a second. A form that loses an H to a metal, or an acidic one to a bare metallic nitride's N or a metal's adsorbed O (whose hop to the metal is assumed), stays instead unless it's over 0.2 eV uphill in free energy, with that H adsorbed or gone as H₂ at 0.1 Pa, and always where we lack the H's energy. The layer is then taken to be complete, unless heat removes one of its molecules, or takes one over the top of a scission on a metal (other than a β hydrogen's), within a second, which may only thin it, and the precursor then has no rate. Nor has it where a form that wouldn't last crosses such a top, or loses one of two fragments other than H, sooner than it returns to the gas. Otherwise, where no form stays the surface is taken to be clean, though a few molecules may still break there, and where only another form does, whose layer wasn't calculated, the precursor has no rate. A layer is full by our own cut-off on what a further molecule gains, and a missing molecule's site is as it was before the inhibitor came. Further bonds, cross-links and reactions of a molecule's leftover ligands are left out, and only a few sorts of loss were searched. A form that has given off a by-product is assumed not to return, though on a hydroxylated oxide it might, by taking a neighbouring OH's proton.", "the_inhibitor's_fate": {"W(110)": {"note": "These leave out a possible way of decomposing, which wasn't searched.", "r²SCAN+rVV10": ["stays", "stays", "stays"], "rev-vdW-DF2": ["stays", "stays", "stays but may not fill its layer"], "optB88-vdW": ["stays", "stays", "stays"]}, "Si₃N₄": {"r²SCAN+rVV10": ["stays", "stays", "stays"], "rev-vdW-DF2": ["stays", "stays", "stays"], "optB88-vdW": ["stays", "stays", "stays"], "HSE06-D3(BJ)": ["stays", "stays", "stays"], "ωB97M-V": ["stays", "stays", "stays"]}}, "log10_of_the_precursor's_uptake_on_W(110)_over_that_on_Si₃N₄": {"without the inhibitor": {"r²SCAN+rVV10": [0.0, 0.0, 0.0], "rev-vdW-DF2": [0.0, 0.0, 0.0], "optB88-vdW": [0.0, 0.0, 0.0], "spread": [0.0, 0.0, 0.0]}}, "at_250_C": {"the inhibitor": "By r²SCAN+rVV10, on W(110) the inhibitor stays, and on Si₃N₄ it stays. On W(110) the layer may decompose far sooner than calculated, by a scission that wasn't searched. On Si₃N₄ H₂O removes a better-held molecule of the layer in very roughly 10^3 s (C₂H₃O₂* + H₂O → AcOH + OH*, -0.1 eV), which may only thin it, as it's crowded. What that leaves can differ from the calculated gap.", "without the inhibitor": "By r²SCAN+rVV10, on W(110) the precursor binds by 5.5 eV and stays, and is assumed to be taken up at every collision, which is an upper limit, as any barrier on its way in is left out. On Si₃N₄ the precursor binds by 2.3 eV and stays, and is assumed to be taken up at every collision, which is an upper limit, as any barrier on its way in is left out. Its calculated uptake is within tenfold on the two by all 3 methods. It's over 1 s⁻¹ on both by all 3 methods."}}}